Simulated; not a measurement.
{"formula": "LiY5Mo2O12", "space_group": "Cm", "property": "electric field gradients and quadrupole couplings", "method": {"name": "r²SCAN+U (U = 2.7 eV on Mo)", "program": "dft", "known_error": "In our tests on 74 crystals, none a known magnet or with a U, 83 quadrupole couplings lay typically 10% from the measured ones, but small ones can be far off, and in four salts with nearly degenerate d orbitals Fe's Mössbauer splittings were mostly 1.6 to 3 times too large."}, "notes": ["The gradients are for atoms at rest. Vzz is the tensor's principal value of largest size. A coupling is the size of eQVzz/h, for the isotope's tabulated quadrupole moment Q (Stone, IAEA, INDC(NDS)-0833, 2021). A site's number counts its element's sites in the structure's order.", "The gradients are those of the magnetic state, whose order, uneven filling of the orbitals or slight distortion can give a site a gradient or an asymmetry that the structure's symmetry forbids. Where it makes a site's atoms differ, the largest is given. An NQR line leaves out the hyperfine field of that order, which would split it.", "The remaining notes are on the crystal's structure and ground state.", "The gap in r²SCAN+U may be too narrow, but a U on Mo or W can also open a gap in a crystal that is really a metal.", "r²SCAN+U can choose the wrong magnetic order, or give one to a crystal that really has none."], "caution": "Some of these results are doubtful; see the notes after them.", "values": {"sites": {"Li": {"Vzz_1e21_V_per_m2": -0.1, "asymmetry": 0.25, "Vzz_axis": "towards a neighbouring O", "isotope": "7Li", "quadrupole_coupling_size_MHz": 0.096, "highest_NQR_line_MHz": 0.049}, "Y1": {"Vzz_1e21_V_per_m2": 1.78, "asymmetry": 0.61}, "Y2": {"Vzz_1e21_V_per_m2": -2.86, "asymmetry": 0.19}, "Y3": {"Vzz_1e21_V_per_m2": -6.42, "asymmetry": 0.41}, "Y4": {"Vzz_1e21_V_per_m2": 2.37, "asymmetry": 0.03}, "Y5": {"Vzz_1e21_V_per_m2": 9.89, "asymmetry": 0.18}, "Mo": {"Vzz_1e21_V_per_m2": 10.1, "asymmetry": 0.81, "isotope": "95Mo", "quadrupole_coupling_size_MHz": 5.39, "highest_NQR_line_MHz": 1.47}, "O1": {"Vzz_1e21_V_per_m2": 1.64, "asymmetry": 0.33, "isotope": "17O", "quadrupole_coupling_size_MHz": 1.02, "highest_NQR_line_MHz": 0.299}, "O2": {"Vzz_1e21_V_per_m2": -3.03, "asymmetry": 0.85, "isotope": "17O", "quadrupole_coupling_size_MHz": 1.87, "highest_NQR_line_MHz": 0.508}, "O3": {"Vzz_1e21_V_per_m2": 1.49, "asymmetry": 0.37, "isotope": "17O", "quadrupole_coupling_size_MHz": 0.923, "highest_NQR_line_MHz": 0.27}, "O4": {"Vzz_1e21_V_per_m2": -5.18, "asymmetry": 0.19, "isotope": "17O", "quadrupole_coupling_size_MHz": 3.21, "highest_NQR_line_MHz": 0.955}, "O5": {"Vzz_1e21_V_per_m2": -2.42, "asymmetry": 0.83, "isotope": "17O", "quadrupole_coupling_size_MHz": 1.5, "highest_NQR_line_MHz": 0.407}, "O6": {"Vzz_1e21_V_per_m2": -3.27, "asymmetry": 0.21, "isotope": "17O", "quadrupole_coupling_size_MHz": 2.02, "highest_NQR_line_MHz": 0.602}, "O7": {"Vzz_1e21_V_per_m2": 0.69, "asymmetry": 0.48, "isotope": "17O", "quadrupole_coupling_size_MHz": 0.429, "highest_NQR_line_MHz": 0.123}, "O8": {"Vzz_1e21_V_per_m2": 1.66, "asymmetry": 0.52, "isotope": "17O", "quadrupole_coupling_size_MHz": 1.03, "highest_NQR_line_MHz": 0.294}}}, "structure": {"cell": {"a": 12.374, "b": 5.803, "c": 7.472, "beta": 107.23}, "sites": [["Li", "2a", 0.002, 0, 0.0045], ["Y", "2a", 0.1529, 0, 0.7745], ["Y", "2a", 0.1648, 0, 0.3245], ["Y", "2a", 0.5376, 0, 0.4962], ["Y", "2a", 0.536, 0, 0.9649], ["Y", "2a", 0.8408, 0, 0.6315], ["Mo", "4b", 0.3421, 0.27, 0.1376], ["O", "2a", 0.3454, 0, 0.9566], ["O", "2a", 0.3476, 0, 0.331], ["O", "2a", 0.8408, 0, 0.3339], ["O", "2a", 0.846, 0, 0.9278], ["O", "4b", 0.0109, 0.247, 0.2072], ["O", "4b", 0.1764, 0.234, 0.0465], ["O", "4b", 0.1879, 0.2506, 0.5606], ["O", "4b", 0.4988, 0.2538, 0.7162]], "relaxed_in": "r²SCAN+U (U = 2.7 eV on Mo)", "starting_structure": "a calculated one from the Materials Project"}, "ground_state": {"method": "r²SCAN+U", "program": "dft", "energy_above_hull_meV_per_atom": 47, "magnetic_order": "antiferromagnetic"}, "notes_on_the_results": {"notes": ["Where the asymmetry is near 1, Vzz's sign and axis say little.", "The remaining notes are on the crystal's structure and ground state.", "The crystal lies 47 meV per atom above another structure of this formula, one from the Materials Project in space group P-1.", "The electrons with a U may settle in several states, and this is the lowest that a search found in this cell.", "A U works against bonds between atoms of Mo or W, and favours moments in their place: in our tests with r²SCAN, it removed the pairs of MoO₂'s measured structure, and took the real La₂Mo₂O₇ from 9 to 67 meV per atom above the hull. This crystal has such bonds, so its energy above the hull is probably too high. Here such atoms have moments and lie near enough to bond, so those moments, the structure and any gap may be false."]}, "run_times": {"this_property": ["r²SCAN+U single point with electric field gradients (40 atoms, 80 k-points, spin-polarised): 97 s on 16 vCPUs (Intel Xeon)."]}}